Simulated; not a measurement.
{"formula": "SrZnOSe", "space_group": "Pnma", "property": "band gap under pressure", "method": {"name": "r²SCAN, from cells of slightly less and more volume with the shape and atoms relaxed, at 0 K", "program": "dft", "known_error": "In our tests of r²SCAN on nine mostly stiff crystals without moments, the gap's dE/d ln V was on average 1.0 eV from the measured one and its dE/dP 7 meV per GPa, though a soft crystal's error per GPa can be many times that."}, "notes": ["The remaining notes are on the crystal's structure and ground state.", "The gap in r²SCAN is typically 20 to 30% too narrow, by our tests."], "caution": "The crystal's structure or ground state is in some doubt; see the notes after the results.", "structure": {"cell": {"a": 6.13, "b": 4.053, "c": 13.537}, "sites": [["Sr", "4c", 0.2424, 0.25, 0.1017], ["Zn", "4c", 0.161, 0.25, 0.8108], ["O", "4c", 0.3392, 0.25, 0.6934], ["Se", "4c", 0.2423, 0.25, 0.413]], "relaxed_in": "r²SCAN", "starting_structure": "a calculated one from the Open Quantum Materials Database"}, "values": {"gap_slope_with_pressure_meV_per_GPa": 64.0, "gap_slope_with_log_volume_eV": -3.93, "least_direct_gap_slope_with_log_volume_eV": -3.93, "hydrostatic_bulk_modulus_GPa": 61.3}, "ground_state": {"method": "r²SCAN", "program": "dft", "energy_above_hull_meV_per_atom": 21, "band_gap_eV": 2.62, "magnetic_order": "none"}, "notes_on_the_results": {"notes": ["With 2% less and more volume (steps of 0.02 in ln V), and the shape and atoms relaxed, the pressure changes by +1.28 and −1.17 GPa, which is a bulk modulus of 61.3 GPa. Each 1% of volume changes a by 0.27%, b by 0.29% and c by 0.45%.", "The r²SCAN gap changes by +78 meV when squeezed and by −79 meV when stretched, so dE/d ln V is −3.93 eV and dE/dP is 64.0 meV per GPa.", "The gap stays direct, so the least direct gap has nearly the same slope.", "The remaining notes are on the crystal's structure and ground state.", "Another structure of this formula, one from OQMD in space group P6_3mc, lies 21 meV per atom below the crystal."]}, "run_times": {"this_property": ["r²SCAN relaxation in a fixed cell, 6 runs (16 atoms, 112 k-points): from 10 s (1 step) to 25 s (5 steps) on 16 vCPUs (AMD EPYC), summing to 92 s.", "r²SCAN single point with band energies, 3 runs (16 atoms, bands at 22 k-points): from 12 s (30 k-points) to 34 s (24 k-points) on 4 vCPUs, summing to 59 s.", "Together these used 28 vCPU-minutes."]}}